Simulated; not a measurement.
{"fragment": "MoCp2Cl2", "formula": "MoC10H10Cl2", "covered_by": "Al*, 25 in the cell, or 14.3 a nm²", "abbreviations": {"Cp": "cyclopentadienyl, C5H5"}, "face": "Mo(110)", "about": "Part of a network of reactions for the thermal atomic layer deposition of Mo on itself. The slab was cut from the crystal at rev-vdW-DF2's lattice (a = 3.149 Å), and is 6.7 Å thick, with its lowest 50% of atoms held. In rev-vdW-DF2's tests of this slab with Cl, CO and an adatom, a finer k-mesh than the energies' moved an energy of adsorption by up to 0.03 eV (1.5%), a wider cell (where the site was the same) by 0.02 eV (0.8%), and more held layers by 0.02 eV (0.9%), where the percentages are of those energies' mean size. ", "method": "Plane-wave PAW DFT in our DFT code. rev-vdW-DF2 made the structures and vibrations, from starts that learned potentials proposed, and r²SCAN+rVV10, optB88-vdW and RPBE are single points on those structures. optB88-vdW is close kin to rev-vdW-DF2, so their agreement shows little. RPBE has no dispersion, so it binds large fragments too weakly, to the slab and to each other. A star marks what is adsorbed. Energies are electronic, with no zero-point energy unless they say so. PET-MAD ran with D3 dispersion. The slab is Mo100, with its lowest 50 atoms held, in a cell of 1.75 nm² by 30 Å, with a dipole correction. Its k-mesh is 2×2 shifted for structures and 3×3 for energies, which are extrapolated from a Gaussian smearing of 0.2 eV. Each energy had a search for lower electronic states. rev-vdW-DF2's also tested for a magnet, and the other methods have spin only where it found one. In a bond or a structure the slab's atoms are marked (s) and the layer's (l), and z is from the slab's highest atom under the layer alone. Atoms count as bonded within 1.22 times the sum of their covalent radii plus 0.1 Å, and hollows of different stacking aren't told apart. Wavenumbers are with the slab held still, so by the reduced mass the stretch of a bond to one of its atoms is too low, by up to about half where that atom is much the lighter. The layer is held still too, so the stretch of a heavy atom's bond to one of its light atoms can be several times too low. The layer serves as the surface. Its atoms stay near their places in the lowest arrangement found in which all touch the slab, and none of the slab's moves by over about 1.8 Å. Each energy is taken against that layer alone. Whatever the equation names is added to the whole layer. Whether such a layer would form, or last at a process's temperature, isn't tested here.", "the_layer_alone_in_rev-vdW-DF2": {"copies_by_their_bonds": {"Al to 3 Mo": 25}, "contacts_of_bonding_length_between_copies": {"Al–Al": 75}}, "known_errors": ["Against 9 binding energies of H, O and small molecules on Ru, Rh and Ir, derived from measurements, the mean absolute error was 0.33 eV (29% of the mean size) in rev-vdW-DF2, 0.49 (43%) in r²SCAN+rVV10, 0.33 (29%) in optB88-vdW and 0.29 (25%) in RPBE. In rev-vdW-DF2, all of them were too strong. RPBE's error is mostly that of NH₃ and two alkanes, which it binds too weakly or not at all. In rev-vdW-DF2, 7 differences between them of over 0.2 eV (0.61 on average) were 25% off, and 100% had the right sign. So rev-vdW-DF2 missed our pass mark (0.2 eV and 25%, with differences under 50% off and 85% right in sign). Trends between faces are barely tested. No measured case had a halogen, a precursor or a large ligand, or was on Mo or a compound.", "In all 26 whole reactions that were checked against tabulated enthalpies (of metal halides, carbonyls and RuO₄), all four methods put the way from the gaseous precursor to the film too far uphill, by a mean 1.6 to 1.9 eV a molecule (47% to 57% of the mean size). Their spread doesn't show this error, and how it's shared among the steps is unknown.", "That check is of clean faces. Among spectators only two values were checked, water's binding among O on Ru and CO's barrier to burning among O on Rh (with 0.44 of a layer, against the measured 0.5), and the mean absolute error was 0.18 eV (20% of the mean size) in rev-vdW-DF2, 0.33 (37%) in r²SCAN+rVV10, 0.18 (21%) in optB88-vdW and 0.27 (30%) in RPBE. These are too few for a pass.", "A lower arrangement may exist. A fragment that is no step's reactant has seldom had such a start.", "Of 161 random states and tops on covered faces, a search twice as long from another seed found one lower by over 0.1 eV for 29 (18%), by 1.12 eV at most, and only a higher one for 25. It found one for 1 of the 2 that had none.", "In 14 random cases with no spin in the narrower cells, VASP's r²SCAN+rVV10 gave the saddles' heights over their two ends within 0.008 eV of this program's on average (1.0% of their mean size), and 0.04 eV at worst."], "search": "The learned potential PET-MAD relaxed 112 starts, and then 96 changes to the lowest. The starts brought the free molecule down onto the layer, so a lower form may lie behind a barrier. Another learned potential relaxed the lowest again, with more starts. DFT relaxed 4 of the proposed structures.", "reaction": "MoCp2Cl2(g) → MoCp2Cl2*", "its_energy_eV": {"covered": {"rev-vdW-DF2": -1.55, "r²SCAN+rVV10": -1.72, "optB88-vdW": -1.63, "RPBE": -0.34, "range": "1.38 eV, 105% of their mean size (0.17 eV without RPBE)", "signs": "agree"}, "clean": {"rev-vdW-DF2": -3.28, "r²SCAN+rVV10": -3.61, "optB88-vdW": -3.09, "RPBE": -0.93}}, "rise_from_the_clean_face_eV": {"rev-vdW-DF2": 1.73, "r²SCAN+rVV10": 1.88, "optB88-vdW": 1.46, "RPBE": 0.58, "range": "1.30 eV, 92% of their mean size (0.42 eV without RPBE)", "signs": "agree"}, "in_rev-vdW-DF2": {"bonded": "Cl to 1 Al (×2)", "bonded_on_the_clean_face": "Mo to 1 Mo; C to 2 Mo (×2); C to 1 Mo (×3); H to 1 Mo; Cl to 2 Mo; Cl to 1 Mo", "bonds_to_the_slab_Å": {"Cl22–Al(l)": [2.33], "Cl23–Al(l)": [2.35]}, "own_bonds_Å": {"Mo1–C2": 2.29, "Mo1–C4": 2.38, "C2–C4": 1.42, "Mo1–C6": 2.37, "C4–C6": 1.42, "Mo1–C8": 2.27, "C6–C8": 1.42, "Mo1–C10": 2.22, "C2–C10": 1.44, "C8–C10": 1.44, "Mo1–C12": 2.28, "Mo1–C14": 2.34, "C12–C14": 1.43, "Mo1–C16": 2.31, "C14–C16": 1.41, "Mo1–C18": 2.3, "C16–C18": 1.44, "Mo1–C20": 2.32, "C12–C20": 1.43, "C18–C20": 1.42, "Mo1–Cl22": 2.67, "Mo1–Cl23": 2.62}, "bader_charge_e": -0.75, "bader_charges_e": {"Mo1": 1.33, "C2": -0.13, "C4": -0.1, "C6": -0.12, "C8": -0.14, "C10": -0.14, "C12": -0.15, "C14": -0.1, "C16": -0.12, "C18": -0.12, "C20": -0.11, "Cl22": -0.78, "Cl23": -0.77}, "work_function_eV": {"the_layer_alone": 4.58, "with_it": 3.2}, "structure_Å": "Mo1 0.00 0.00 6.51; C2 -1.15 -1.72 7.50; H3 -0.67 -2.61 7.90; C4 -1.76 -1.59 6.23; H5 -1.75 -2.34 5.44; C6 -2.32 -0.28 6.12; H7 -2.81 0.11 5.23; C8 -2.08 0.43 7.33; H9 -2.44 1.43 7.56; C10 -1.36 -0.47 8.20; H11 -1.09 -0.27 9.23; C12 2.05 0.95 6.18; H13 2.39 1.16 5.17; C14 2.29 -0.25 6.92; H15 2.84 -1.12 6.56; C16 1.62 -0.13 8.15; H17 1.58 -0.89 8.93; C18 1.01 1.17 8.21; H19 0.44 1.57 9.04; C20 1.30 1.85 7.00; H21 0.99 2.86 6.74; Cl22 -0.53 1.64 4.47; Cl23 0.80 -1.51 4.52; Al(l) -0.20 1.37 2.18; Al(l) 0.64 -1.33 2.18"}, "notes": ["MoCp2Cl2* is bound differently on the clean face (Mo to 1 Mo; C to 2 Mo (×2); C to 1 Mo (×3); H to 1 Mo; Cl to 2 Mo; Cl to 1 Mo), so the two faces' values are of unlike states."], "doubts": ["Some of these results are doubtful; see the notes after them."], "notes_on_the_results": {"doubts": ["In rev-vdW-DF2 1 of 5 starts of MoCp2Cl2* on the clean face didn't stay as they were. The lowest of those became Mo(cyclo[CCHCHCHCH])CpCl* + Cl* + H*, 3.15 eV below the given state, which may be short-lived.", "On PET-MAD 28 of 64 starts of MoCp2Cl2* on the clean face broke up, so it may split as it lands. Its state is only the lowest that stayed whole."]}, "run_times": ["a search for a fragment's layers with the learned potential PET-MAD (129 atoms): 884 s on 16 vCPUs (AMD EPYC).", "anneals by molecular dynamics, and relaxations with a learned potential, and not DFT (125 atoms): 42 s on one shared H100.", "relaxations with a learned potential, and not DFT, 2 runs (125 to 148 atoms): 1 to 20 s each on one shared H100.", "rev-vdW-DF2 relaxation of a slab in our DFT code, 4 runs (125 to 148 atoms): 83 to 2,521 s each on 16 vCPUs (AMD EPYC).", "rev-vdW-DF2 single point on a slab in our DFT code, with a search for lower electronic states, 2 runs (125 atoms): 73 to 883 s each on 16 vCPUs (AMD EPYC, Intel Xeon).", "a search for a fragment's poses with the learned potential PET-MAD (148 atoms): 1,071 s on 16 vCPUs (AMD EPYC).", "a run of our DFT code that needed more memory, 3 runs (125 to 148 atoms): 210 to 3,965 s each on 16 vCPUs (AMD EPYC, Intel Xeon).", "rev-vdW-DF2 relaxation of a slab in our DFT code (148 atoms): 2,344 s on 32 vCPUs (Intel Xeon).", "rev-vdW-DF2 single point on a slab in our DFT code, with a search for lower electronic states, 2 runs (125 to 148 atoms): 373 to 622 s each on 32 vCPUs (AMD EPYC, Intel Xeon).", "r²SCAN+rVV10 single point on a slab in our DFT code, with a search for lower electronic states, 2 runs (125 to 148 atoms): 384 to 410 s each on 16 vCPUs (AMD EPYC).", "optB88-vdW single point on a slab in our DFT code, with a search for lower electronic states, 2 runs (125 to 148 atoms): 104 to 172 s each on 16 vCPUs (AMD EPYC).", "RPBE single point on a slab in our DFT code, with a search for lower electronic states, 2 runs (125 to 148 atoms): 164 to 212 s each on 16 vCPUs (Intel Xeon).", "rev-vdW-DF2 force constants of an adsorbate by finite differences in our DFT code, 4 runs (148 atoms): 1,769 to 2,793 s each on 16 vCPUs (AMD EPYC, Intel Xeon)."]}